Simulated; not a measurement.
{"formula": "MnPt5As", "space_group": "P4/mmm", "property": "relaxed structure and formation energy", "method": {"name": "r²SCAN", "program": "our DFT code", "known_error": "On magnetic metals in our tests, it missed measured formation enthalpies by 0.08 eV per atom and volumes by 2% on average. Its competing phases and elements may have used one too. Put on one zero, their energies agreed within 0.13 meV per atom in nine of ten, but about one magnetic run in fifty ended in another state."}, "notes": ["A learned potential took the relaxation's first steps, and DFT finished it. No distortion of lower symmetry was looked for, except any that an order of spins or orbitals brings, so the crystal may be unstable against one.", "The values with spin–orbit coupling rest on a further run, with no atom moved and the spins started along c. All the others leave it out. In our tests on six compounds, our DFT code and VASP differed by 0.01 eV per atom on average in the coupling's effect on the formation energy.", "The hull is built from a list of measured and predicted phases of these elements, in the same method. Most of those were relaxed by a learned potential and then loosely by DFT, which in a few left the potential's cell as it was.", "In our tests the cohesive energies of 22 transition metals missed by 0.4 eV per atom on average, and a compound carries its elements' errors in proportion.", "The states at the Fermi level are averaged over about 0.1 eV.", "A label such as Pt1 counts that element's sites, in the structure's order.", "Our list of phases has no other structure of this formula, so none was compared.", "r²SCAN can give a metal moments that are too large, or that the real one lacks, and can choose the wrong order."], "values": {"formation_energy_eV_per_atom": -0.435, "energy_above_hull_meV_per_atom": 0, "cohesive_energy_eV_per_atom": 5.36, "band_gap_eV": 0.0, "states_at_fermi_level_per_eV_per_atom": 0.4, "unenhanced_sommerfeld_coefficient_mJ_per_K2_per_mol_of_atoms": 0.95, "density_g_per_cm3": 16.59, "volume_Å3_per_atom": 15.81, "magnetic_order": "ferromagnetic", "kind_of_order_is_decided_in_this_method": true, "net_moment_μB_per_formula_unit": 4.73, "formation_energy_with_spin_orbit_eV_per_atom": -0.397, "band_gap_with_spin_orbit_eV": 0.0, "states_at_fermi_level_with_spin_orbit_per_eV_per_atom": 0.44, "dimensions_of_bonding": 3, "is_polar": false, "nearest_neighbours_Å": {"Pt–As": 2.53, "Mn–Pt": 2.79, "Pt–Pt": 2.79}, "neighbours": {"Mn": "12 Pt at 2.79 Å [cuboctahedron]", "Pt1": "8 Pt at 2.79 Å and 4 Mn at 2.79 Å [cuboctahedron]", "Pt2": "2 As at 2.53 Å (103° apart), 2 Mn at 2.79 Å and 7 Pt (6 at 2.79 and 1 at 3.17 Å)", "As": "8 Pt at 2.53 Å [AsPt₈ cube]"}, "shortest_distances_of_other_pairs_Å": {"Mn–Mn": 3.95}, "lowest_mixture_of_other_formulas": [{"formula": "MnPt5", "space_group": "Cmmm", "share_of_atoms": 0.643, "formation_energy_eV_per_atom": -0.357, "structure_is_from": "Alexandria"}, {"formula": "PtAs2", "space_group": "Pa-3", "share_of_atoms": 0.214, "formation_energy_eV_per_atom": -0.592, "structure_is_from": "the Materials Project"}, {"formula": "MnPt3", "space_group": "Pm-3m", "share_of_atoms": 0.143, "formation_energy_eV_per_atom": -0.515, "structure_is_from": "the Materials Project"}], "energy_above_that_mixture_meV_per_atom": -5}, "measured": ["Measured: saturation moment per atom 0.5059 μB (tetragonal MgPt5As-type, powder, 1.8 K, field-dependent magnetisation)."], "structure": {"cell": {"a": 3.947, "c": 7.104}, "sites": [["Mn", "1a", 0, 0, 0], ["Pt", "1c", 0.5, 0.5, 0], ["Pt", "4i", 0, 0.5, 0.2772], ["As", "1d", 0.5, 0.5, 0.5]], "relaxed_in": "r²SCAN", "before_relaxation": {"source": "a calculated one, made by putting other elements into a structure from the Materials Project or the Crystallography Open Database and relaxing it with the learned potential PET-OMat", "space_group": "P4/mmm", "cell": {"a": 3.964, "c": 7.155}, "sites": [["Mn", "1a", 0, 0, 0], ["Pt", "1c", 0.5, 0.5, 0], ["Pt", "4i", 0, 0.5, 0.274], ["As", "1d", 0.5, 0.5, 0.5]]}}, "notes_on_the_results": {"notes": ["The formation energy is relative to antiferromagnetic δ-Mn (lower in r²SCAN than its usual form), fcc Pt and black As (not its usual form).", "The relaxed crystal is itself among the listed phases, one from OQMD."]}, "run_times": {"relaxation_and_ground_state": ["Our DFT code, r²SCAN single point, 10 runs (spin-polarised): from 9 s (7 atoms, 96 k-points) to 32 s (7 atoms, 784 k-points) on 4 vCPUs (AMD EPYC), summing to 3.7 min.", "Our DFT code, r²SCAN single point, 4 runs (spin-polarised): from 10 s (14 atoms, 392 k-points) to 31 s (28 atoms, 96 k-points, light settings) on 16 vCPUs (AMD EPYC), summing to 65 s.", "Our DFT code, r²SCAN relaxation, 3 runs (spin-polarised): from 13 s (14 atoms, 196 k-points, 5 steps) to 21 s (14 atoms, 392 k-points, 4 steps) on 16 vCPUs (AMD EPYC), summing to 48 s.", "Our DFT code, r²SCAN relaxation, 2 runs (14 atoms, spin-polarised): 2.8 min (196 k-points, 5 steps) and 4.2 min (392 k-points, 4 steps) on 16 vCPUs (AMD EPYC).", "Our DFT code, r²SCAN single point, 2 runs (14 atoms, 392 k-points, spin-polarised): 95 s to 1.9 min each on 16 vCPUs (AMD EPYC).", "Our DFT code, r²SCAN single point with band energies (7 atoms, 784 k-points, bands at 205 k-points, spin-polarised): 16 s on 16 vCPUs (AMD EPYC).", "Our DFT code, r²SCAN single point with density of states (7 atoms, 216 k-points, 1,728-point k-mesh for the density of states, spin-polarised): 13 s on 16 vCPUs (AMD EPYC).", "Our DFT code, r²SCAN+SOC single point with density of states (7 atoms, 216 k-points, 1,728-point k-mesh for the density of states): 74 s on 16 vCPUs (AMD EPYC).", "Together these used 4.0 vCPU-hours."]}}